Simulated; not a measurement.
{"formula": "Mg3PtH6", "space_group": "Cmc2_1", "property": "relaxed structure and formation energy", "method": {"name": "r²SCAN", "program": "dft", "known_error": "On compounds other than oxides and halides in our tests, it missed measured formation enthalpies by 0.06 eV per atom and volumes by 1.6% on average. Its competing phases and elements may have used any of our builds. Put on one zero, their energies agreed within 0.13 meV per atom in nine of ten, but about one magnetic run in fifty ended in another state."}, "notes": ["DFT took every step of the relaxation. No distortion of lower symmetry was looked for, except any that an order of spins or orbitals brings, so the crystal may be unstable against one.", "The values with spin–orbit coupling rest on a further run, with no atom moved. All the others leave it out.", "The hull is built from a list of measured and predicted phases of these elements, in the same method. Most of those were relaxed by a learned potential and then loosely by DFT, which in a few left the potential's cell as it was.", "In our tests the cohesive energies of 22 transition metals missed by 0.4 eV per atom on average, and a compound carries its elements' errors in proportion.", "The formation energy leaves out zero-point energy, which matters with so much hydrogen.", "A label such as Mg1 counts that element's sites, in the structure's order.", "The formation energy is relative to hcp Mg, fcc Pt and H₂ molecules.", "Our list of phases has no other structure of this formula, so none was compared.", "The gap in r²SCAN is typically 20 to 30% too narrow, by our tests."], "caution": "Some of these results are doubtful; see the notes after them.", "values": {"formation_energy_eV_per_atom": -0.253, "energy_above_hull_meV_per_atom": 119, "cohesive_energy_eV_per_atom": 2.74, "band_gap_eV": 1.54, "gap_is_direct": false, "least_direct_gap_eV": 1.96, "density_g_per_cm3": 4.73, "volume_Å3_per_atom": 9.61, "magnetic_order": "none", "formation_energy_with_spin_orbit_eV_per_atom": -0.249, "band_gap_with_spin_orbit_eV": 1.55, "least_direct_gap_with_spin_orbit_eV": 1.94, "dimensions_of_bonding": 3, "is_polar": true, "nearest_neighbours_Å": {"Pt–H": 1.64, "Mg–H": 1.93}, "neighbours": {"Mg1": "7 H at 1.93 to 2.14 Å", "Mg2": "7 H at 2.00 to 2.46 Å", "Pt": "4 H (1 at 1.64, 1 at 1.65 and 2 at 1.75 Å) [PtH₄, with angles of 90, 98, 109 and 142°]", "H1": "1 Pt at 1.64 Å and 3 Mg (1 at 1.93 and 2 at 2.20 Å)", "H2": "1 Pt at 1.65 Å and 4 Mg (2 at 2.19 and 2 at 2.46 Å)", "H3": "1 Pt at 1.75 Å and 3 Mg (1 at 2.00, 1 at 2.14 and 1 at 2.19 Å)", "H4": "4 Mg at 2.00 to 2.04 Å"}, "shortest_distances_of_other_pairs_Å": {"Mg–Pt": 2.88, "Mg–Mg": 3.1}, "lowest_mixture_of_other_formulas": [{"formula": "MgH2", "space_group": "P4_2/mnm", "share_of_atoms": 0.5, "formation_energy_eV_per_atom": -0.265, "structure_is_from": "the Materials Project"}, {"formula": "Mg4Pt3H6", "space_group": "Im-3m", "share_of_atoms": 0.433, "formation_energy_eV_per_atom": -0.552, "structure_is_from": "our own calculations"}, {"formula": "H2", "share_of_atoms": 0.067}], "energy_above_that_mixture_meV_per_atom": 119}, "structure": {"cell": {"a": 8.158, "b": 10.379, "c": 4.54}, "sites": [["Mg", "4a", 0, 0.1016, 0], ["Mg", "8b", 0.1938, 0.3915, 0.0587], ["Pt", "4a", 0, 0.3136, 0.5582], ["H", "4a", 0, 0.2613, 0.218], ["H", "4a", 0, 0.4476, 0.7517], ["H", "8b", 0.1513, 0.2309, 0.7549], ["H", "8b", 0.1538, 0.0143, 0.2791]], "relaxed_in": "r²SCAN", "before_relaxation": {"source": "a guess, made by putting other elements into a known structure and scaling its cell", "space_group": "Cmc2_1", "cell": {"a": 8.065, "b": 10.298, "c": 4.554}, "sites": [["Mg", "4a", 0, 0.1133, 0], ["Mg", "8b", 0.1903, 0.3885, 0.0264], ["Pt", "4a", 0, 0.3047, 0.5641], ["H", "4a", 0, 0.2856, 0.2463], ["H", "4a", 0, 0.4408, 0.6632], ["H", "8b", 0.1401, 0.2426, 0.7122], ["H", "8b", 0.156, 0.0061, 0.2665]]}}, "notes_on_the_results": {"notes": ["Through its 7 H, Mg1 shares edges with 8 Mg and 1 Pt, and corners with 2 Mg and 1 Pt. Through its 7 H, Mg2 shares a face with 1 Mg, edges with 5 Mg and 1 Pt, and corners with 5 Mg and 3 Pt. Through its 4 H, Pt shares edges with 3 Mg, and corners with 7 Mg.", "Started from a learned potential's guess instead, DFT relaxes the crystal into another form, which isn't clearly lower.", "No moments survive from a start with parallel spins.", "The band gap is indirect, from the zone-boundary point k = (0, 1, 0) to the zone-boundary point k = (0.5, 0.5, 0). The least direct gap lies at the zone-boundary point k = (0, 1, 0). Here k is in the reciprocal axes of the conventional cell."]}, "run_times": {"relaxation_and_ground_state": ["The learned potential PET-MAD, first guess at the structure, which DFT may not use (20 atoms): 20 s on 4 vCPUs (Intel Xeon).", "r²SCAN single point, 5 runs (20 atoms): from 12 s (32 k-points) to 35 s (192 k-points) on 4 vCPUs (Intel Xeon), summing to 2.1 min.", "r²SCAN relaxation (20 atoms, 90 k-points, 11 steps): 21 s on 16 vCPUs (Intel Xeon).", "r²SCAN relaxation, 2 runs (20 atoms): 22 s (54 k-points, 5 steps) and 35 s (32 k-points, 11 steps) on 4 vCPUs (Intel Xeon).", "r²SCAN single point with band energies (20 atoms, 54 k-points, bands at 77 k-points): 11 s on 16 vCPUs (Intel Xeon).", "r²SCAN single point with band energies, 2 runs (20 atoms, 54 k-points): 17 s (bands at 15 k-points) and 35 s (bands at 49 k-points) on 4 vCPUs (Intel Xeon).", "r²SCAN+SOC single point with band energies (20 atoms, 32 k-points, bands at 11 k-points): 10 s on 16 vCPUs (Intel Xeon).", "Together these used 28 vCPU-minutes."]}}